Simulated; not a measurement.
{"formula": "KNiIrBr6", "space_group": "P312", "property": "electric field gradients and quadrupole couplings", "method": {"name": "r²SCAN+U+rVV10 (U = 2.4 eV on Ni)", "program": "our DFT code", "known_error": "These runs use our DFT code's usual PAW data, as the ground state did."}, "notes": ["The gradients are for atoms at rest. Vzz is the tensor's principal value of largest size. A coupling is the size of eQVzz/h, for the isotope's tabulated quadrupole moment Q (Stone, IAEA, INDC(NDS)-0833, 2021).", "Spin–orbit coupling is left out, which can move the gradients at and beside Ir. In our tests it moved some heavy elements' by next to nothing, and Bi's in Bi₂Se₃ by over half.", "The gradients are those of the magnetic state, whose order, uneven filling of the orbitals or slight distortion can give a site a gradient or an asymmetry that the structure's symmetry forbids. Where it makes a site's atoms differ, the largest is given. An NQR line leaves out the hyperfine field of that order, which would split it.", "The remaining notes are on the crystal's structure and ground state.", "In our tests on five chlorides and bromides, the gap in r²SCAN with a U was up to 1.5 eV too narrow.", "With spin–orbit coupling a gap in r²SCAN+U+rVV10 is usually too narrow, so it needn't be nearer the real one than the gap without.", "r²SCAN+U+rVV10 can choose the wrong magnetic order, or give one to a crystal that really has none."], "caution": "Some of these results are doubtful; see the notes after them.", "values": {"sites": {"K": {"Vzz_1e21_V_per_m2": -1.47, "asymmetry": 0.0, "isotope": "39K", "quadrupole_coupling_size_MHz": 2.15, "highest_NQR_line_MHz": 1.07}, "Ni": {"Vzz_1e21_V_per_m2": 0.6, "asymmetry": 0.0, "isotope": "61Ni", "quadrupole_coupling_size_MHz": 2.36, "highest_NQR_line_MHz": 1.18}, "Ir": {"Vzz_1e21_V_per_m2": 2.11, "asymmetry": 0.0, "Vzz_axis": "along c", "isotope": "191Ir", "quadrupole_coupling_size_MHz": 41.6, "highest_NQR_line_MHz": 20.8}, "Br": {"Vzz_1e21_V_per_m2": 34.5, "asymmetry": 0.89, "isotope": "79Br", "quadrupole_coupling_size_MHz": 257, "highest_NQR_line_MHz": 145}}}, "structure": {"cell": {"a": 6.502, "c": 7.226}, "sites": [["K", "1a", 0, 0, 0], ["Ni", "1d", "1/3", "2/3", 0.5], ["Ir", "1f", "2/3", "1/3", 0.5], ["Br", "6l", 0.3652, 0.0069, 0.3032]], "relaxed_in": "r²SCAN+U+rVV10 (U = 2.4 eV on Ni)", "starting_structure": "a calculated one from the Alexandria database"}, "ground_state": {"method": "r²SCAN+U+rVV10", "program": "our DFT code", "energy_above_hull_meV_per_atom": 39, "magnetic_order": "ferromagnetic", "kind_of_order_is_decided_in_this_method": false}, "notes_on_the_results": {"notes": ["By Löwdin's projections in our DFT code, Ir's d orbitals hold 7.79 electrons, and dxy + dx²−y² − (dxz + dyz)/2 − dz² is +0.02, with z along the axis of Vzz. These counts move charge from anions to cations, so they compare only between sites with like neighbours, and to about 0.03 electron. A positive imbalance makes Vzz more positive, but uneven p orbitals, which aren't counted, often outweigh it.", "The gradient at Ir is less sure than the known error says.", "The gradient at Ni is less sure than the known error says. In our repeats of gradients over 0.3 × 10²¹ V/m² that passed our other checks, our DFT code's and VASP's sizes differed by over a quarter at 17 of 48 sites of Ni, against 4% of the sites of most other elements.", "Where the asymmetry is near 1, Vzz's sign and axis say little.", "The remaining notes are on the crystal's structure and ground state.", "The magnetic order is undecided, since the lowest states are too close to rank with confidence.", "The gap depends on the order: in r²SCAN+U+rVV10 and on the same k-points, another state, with opposed spins and no net moment, has a gap that is 0.06 eV wider."]}, "run_times": {"this_property": ["Our DFT code, r²SCAN+U+rVV10 single point with electric field gradients (9 atoms, 192 k-points, spin-polarised): 1.7 min on 4 vCPUs (Intel Xeon).", "Our DFT code, r²SCAN+U+rVV10 single point (9 atoms, 192 k-points, spin-polarised): 32 s on 16 vCPUs (Intel Xeon).", "Together these used 15 vCPU-minutes."]}}